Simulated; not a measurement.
{"formula": "Ca4Au3Sn", "space_group": "Pmm2", "property": "optical response and colour of a metal", "method": {"name": "r²SCAN", "program": "dft", "known_error": "In our tests on 21 metals, its reflectance near 633 nm missed the measured one by 4 percentage points in the median, but by 19 to 28 in copper, TiN and AuAl₂, and in an earlier test by 38 in VN."}, "notes": ["The spectrum is that of independent particles, without local fields or spin–orbit coupling. The free electrons' damping isn't calculated, but taken as 0.1 eV. The transitions between bands are smeared by 0.1 eV, and their lifetimes, which would smooth peaks and dips, are left out.", "A reflectance is a flat surface's at normal incidence, and the colour is that of its mirror reflection in daylight. They and ε are means over polarisations. The film is free-standing and has that mean ε, and the sunlight is AM1.5G. The sphere is far smaller than the wavelength, and a value for a range is a mean over photon energy.", "r²SCAN puts the filled d bands of Au too high, so any transitions from them begin too low, in a true metal by some tenths of an eV.", "The lowest plasmon is taken as the first energy at which ε₁ rises through zero with an ε₂ under 2, or under 5 if that zero is sharp. The strongest peak of energy loss can lie far higher."], "caution": "The crystal's structure or ground state is in some doubt; see the notes after the results.", "values": {"unscreened_plasma_energy_of_free_electrons_eV": 3.61, "least_unscreened_plasma_energy_over_polarisations_eV": 2.46, "polarisation_of_plasmon_and_onset": "along a", "lowest_plasmon_eV": 7.36, "interband_onset_eV": null, "reflectance_percent": {"450 nm": 47, "550 nm": 48, "633 nm": 53, "650 nm": 53}, "permittivity_at_633_nm": {"ε1": -2.9, "ε2": 12}, "interband_ε2": {"0.5 eV": 45, "0.75 eV": 37, "1 eV": 28, "1.25 eV": 20, "1.5 eV": 13, "2 eV": 11, "3 eV": 6.5, "5 eV": 4.9}, "plasmonic_quality_−ε1/ε2_at_633_nm": 0.25, "colour_CIELAB": {"L*": 75, "a*": 4, "b*": 3, "C*": 5}, "sunlight_absorbed_by_an_opaque_piece_percent": 42, "daylight_through_a_10_nm_film_percent": 40, "width_of_hyperbolic_range_eV": 0.0, "absorption_of_a_small_sphere_in_water_um2_per_um3": {"400 to 700 nm": 30, "700 to 1350 nm": 7.6}, "mean_interband_ε2_from_800_to_2500_nm": 28}, "structure": {"cell": {"a": 3.98, "b": 4.687, "c": 11.258}, "sites": [["Ca", "1a", 0, 0, 0], ["Ca", "1b", 0, 0.5, 0.2931], ["Ca", "1c", 0.5, 0, 0.5016], ["Ca", "1d", 0.5, 0.5, 0.7772], ["Au", "1a", 0, 0, 0.7187], ["Au", "1b", 0, 0.5, 0.5666], ["Au", "1c", 0.5, 0, 0.2268], ["Sn", "1d", 0.5, 0.5, 0.0656]], "relaxed_in": "r²SCAN", "starting_structure": "a calculated one from the Alexandria database"}, "ground_state": {"method": "r²SCAN", "program": "dft", "energy_above_hull_meV_per_atom": 38, "magnetic_order": "none"}, "notes_on_the_results": {"notes": ["The free electrons' plasma energy is 3.61 eV (4.6 along a, 3.4 along b and 2.5 along c). The plasmon is given for light polarised along a, where the crystal conducts best. That polarisation's ε₁ first rises through zero at 3.64 eV, but with an ε₂ of 3.6 that is too damped to count as a plasmon. With such a loss a zero counts only if its width is under a fifth of its energy, and this one's width is 2.59 eV. The lowest zero that is sharp, or has little loss, is the plasmon at 7.36 eV. By axis, the lowest plasmons are: 7.36 eV (a zero at 3.64 eV is too damped) along a, none under 8 eV (a zero at 2.03 eV is too damped) along b and 4.05 eV (a zero at 0.31 eV is too damped) along c.", "For light polarised along a, the ε₂ of the transitions between bands is already over 1 at 0.3 eV, the lowest energy that is looked at, so no onset is given. A clear window, in which it stays under 1 just above the plasmon, is looked for only where the plasmon lies under 5 eV.", "At 633 nm, by axis, ε is −5.3 + 6.3i along a, −0.05 + 11i along b and −3.3 + 18i along c. Depending on the polarisation, it reflects 59% along a, 43% along b and 56% along c, a contrast of 15 points by the unrounded values.", "Between 0.5 and 5 eV, a small sphere of it in water absorbs with its most prominent peak at 3.80 eV, where its cross-section for each volume is 60 μm² per μm³ and ε is −1.4 + 4.8i for the polarisation that absorbs most. By 5 eV that cross-section has risen further, to 78. The sphere's plasmon needs ε₁ near −3.5 and a small ε₂.", "From 3.65 eV to 6.48 eV, ε₁ is negative for one polarisation and positive for another, and that is the widest of several such stretches. But to count as hyperbolic it has to be larger in size than ε₂ in both, and no such range is 0.05 eV wide. Within that stretch it comes nearest at 4.68 eV, where ε is 0.31 + 4.5i along a, −1.7 + 5.2i along b and 2.0 + 6.4i along c.", "The remaining notes are on the crystal's structure and ground state.", "Another structure of this formula, one from Alexandria in space group R-3m, lies 16 meV per atom below the crystal."]}, "run_times": {"this_property": ["r²SCAN single point with independent-particle optics (8 atoms, 288 k-points, 144-point k-mesh for the optics, 136 bands, k·p interpolation between the k-points): 2.6 min on 4 vCPUs (AMD EPYC)."]}}